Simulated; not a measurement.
{"material": "β-Ga₂O₃/β-Al₀.₇₅Ga₁.₂₅O₃ on β-Al₀.₇₅In₀.₂₅GaO₃(001)", "family": "junctions of β-Ga₂O₃'s alloys", "design": {"substrate": "beta-Al0.75In0.25GaO3", "face": "001", "first": "beta-Ga2O3", "second": "beta-Al0.75Ga1.25O3"}, "junction": "β-Ga₂O₃/β-Al₀.₇₅Ga₁.₂₅O₃ on β-Al₀.₇₅In₀.₂₅GaO₃(001)", "structure": "β-gallia", "substrate": "β-Al₀.₇₅In₀.₂₅GaO₃", "face": "(001)", "method": {"program": "dft", "version": "0.2.0 for most permittivities and relaxations of superlattices", "settings": "PAW at 520 eV. Each layer is relaxed in r²SCAN as a strained bulk crystal. Its band edges are those of a dielectric-dependent hybrid, which is PBE0 with its share of exact exchange set once to the inverse of the layer's electronic permittivity in r²SCAN. r²SCAN adds the shifts from a finer k-mesh and from spin–orbit coupling. The potentials at the atoms of an r²SCAN superlattice line up the two layers, whose middles are held while the interfaces relax, and the barriers are the mean of its two interfaces'."}, "check_against_measurements": {"summary": "The barrier for electrons was compared with 10 measured junctions of β-(Al,Ga)₂O₃ on β-Ga₂O₃ (Bhuiyan et al., 2020, 2021 and 2023; Wakabayashi et al., 2018), each a valence offset from photoemission plus measured gaps, with up to 52% Al, which was rounded to eighths. Its mean error was 0.07 eV in a value and 0.12 eV in a change between two junctions, but nine of the ten come from one laboratory and are uncertain by 0.15 to 0.2 eV, and four are on (100), which isn't offered here since its calculated value depends by up to 0.2 eV on where the alloy's cell is cut. The barrier for holes, on which the type of alignment rests, failed its check, and the face's effect, alloys with In or more Al, other substrates and the gaps are unchecked.", "properties": {"barrier for electrons": {"bar": "met", "least_change_taken_as_resolved": "0.2 eV"}}, "failed": {"barrier for holes": "an error in a change of 0.133 eV, against a bar of 0.06 and 0.125 for predicting no change"}}, "warnings": "An alloy is one small ordered cell, the interfaces are undoped, and the atoms don't vibrate. Whether a layer could be grown, or would relax its strain, separate or take another structure, is untested.", "definitions": "The barrier for electrons is the second layer's conduction edge less the first's, and that for holes is the first's valence edge less the second's. Of the four methods, the last is the result, and the only one that the check against measurements speaks of. The substrate only sets the lattice in the plane. Strain is positive under tension, against a lattice that in an alloy is interpolated linearly between calculated ones.", "barriers_from_the_first_layer_into_the_second_eV": {"r²SCAN": {"electrons": 0.576, "holes": -0.134}, "HSE06": {"electrons": 0.541, "holes": -0.119}, "dielectric-dependent hybrid": {"electrons": 0.632, "holes": 0.04}, "that hybrid with spin–orbit coupling": {"electrons": 0.632, "holes": 0.04}}, "calculated_alignment": "between straddling and staggered, as one barrier is under 0.1 eV", "layers": [{"material": "β-Ga₂O₃", "is_an_ordered_model_of_an_alloy": false, "strains_along_the_cell_vectors_in_the_plane_percent": [0.11, -0.07], "principal_strains_in_the_plane_percent": [-0.07, 0.11], "strain_along_the_growth_percent": -0.04, "mean_bonds_A": {"Ga–O": 1.998, "Ga–O in tetrahedra": 1.844}, "electronic_permittivity_r2scan": 3.77, "share_of_exact_exchange": 0.265, "orbitals_of_the_edges_r2scan": {"valence": {"O 2p": 0.986, "Ga 4p": 0.005, "Ga 3d": 0.007}, "conduction": {"O 2s": 0.318, "O 2p": 0.009, "Ga 4s": 0.66, "Ga 4p": 0.012}}, "gap_eV": {"r²SCAN": 3.021, "HSE06": 4.169, "dielectric-dependent hybrid": 5.039, "that hybrid with spin–orbit coupling": 5.039}, "structure_before_relaxing_A": {"symbols": ["O", "O", "O", "O", "O", "O", "O", "O", "O", "O", "O", "O", "Ga", "Ga", "Ga", "Ga", "Ga", "Ga", "Ga", "Ga"], "cell": [[12.268, 0.0, 0.0], [0.0, 3.037, 0.0], [-1.386424, 0.0, 5.640259]], "positions": [[1.871713, 0.0, 0.620428], [8.005713, 1.5185, 0.620428], [5.728617, 0.0, 1.449547], [11.862617, 1.5185, 1.449547], [9.539769, 0.0, 2.464793], [3.405769, 1.5185, 2.464793], [1.341807, 0.0, 3.175466], [7.475807, 1.5185, 3.175466], [5.152959, 0.0, 4.190712], [-0.981041, 1.5185, 4.190712], [9.009862, 0.0, 5.01983], [2.875862, 1.5185, 5.01983], [7.661543, 0.0, 1.771041], [1.527543, 1.5185, 1.771041], [3.220033, 0.0, 3.869218], [9.354033, 1.5185, 3.869218], [10.879663, 0.0, 1.156253], [4.745663, 1.5185, 1.156253], [0.001913, 0.0, 4.484006], [6.135913, 1.5185, 4.484006]]}, "structure_after_relaxing_A": {"symbols": ["O", "O", "O", "O", "O", "O", "O", "O", "O", "O", "O", "O", "Ga", "Ga", "Ga", "Ga", "Ga", "Ga", "Ga", "Ga"], "cell": [[12.268, 0.0, 0.0], [0.0, 3.037, 0.0], [-1.385387, 0.0, 5.639052]], "positions": [[1.862888, 0.0, 0.61479], [7.996888, 1.5185, 0.61479], [5.734444, 0.0, 1.445572], [11.868444, 1.5185, 1.445572], [9.536376, 0.0, 2.46083], [3.402376, 1.5185, 2.46083], [1.346237, 0.0, 3.178222], [7.480237, 1.5185, 3.178222], [5.148168, 0.0, 4.19348], [-0.985832, 1.5185, 4.19348], [9.019725, 0.0, 5.024262], [2.885725, 1.5185, 5.024262], [7.645606, 0.0, 1.773461], [1.511606, 1.5185, 1.773461], [3.237007, 0.0, 3.865591], [9.371007, 1.5185, 3.865591], [10.873993, 0.0, 1.158035], [4.739993, 1.5185, 1.158035], [0.00862, 0.0, 4.481017], [6.14262, 1.5185, 4.481017]]}}, {"material": "β-Al₀.₇₅Ga₁.₂₅O₃", "is_an_ordered_model_of_an_alloy": true, "strains_along_the_cell_vectors_in_the_plane_percent": [1.51, 1.54], "principal_strains_in_the_plane_percent": [1.51, 1.54], "strain_along_the_growth_percent": -0.94, "mean_bonds_A": {"Al–O": 1.951, "Ga–O": 2.001, "Ga–O in tetrahedra": 1.852}, "electronic_permittivity_r2scan": 3.47, "share_of_exact_exchange": 0.288, "orbitals_of_the_edges_r2scan": {"valence": {"O 2p": 0.985, "Ga 3d": 0.01}, "conduction": {"O 2s": 0.305, "O 2p": 0.051, "Al 3s": 0.136, "Ga 4s": 0.499, "Ga 4p": 0.007}}, "gap_eV": {"r²SCAN": 3.463, "HSE06": 4.59, "dielectric-dependent hybrid": 5.711, "that hybrid with spin–orbit coupling": 5.711}, "structure_before_relaxing_A": {"symbols": ["O", "O", "O", "O", "O", "O", "O", "O", "O", "O", "O", "O", "Al", "Al", "Al", "Ga", "Ga", "Ga", "Ga", "Ga"], "cell": [[12.268, 0.0, 0.0], [0.0, 3.037, 0.0], [-1.365993, 0.0, 5.51972]], "positions": [[1.873961, 0.0, 0.607169], [8.007961, 1.5185, 0.607169], [5.733868, 0.0, 1.418568], [11.867868, 1.5185, 1.418568], [9.548697, 0.0, 2.412118], [3.414697, 1.5185, 2.412118], [1.35331, 0.0, 3.107603], [7.48731, 1.5185, 3.107603], [5.168139, 0.0, 4.101152], [-0.965861, 1.5185, 4.101152], [9.028046, 0.0, 4.912551], [2.894046, 1.5185, 4.912551], [7.667958, 0.0, 1.733192], [1.533958, 1.5185, 1.733192], [3.234049, 0.0, 3.786528], [9.368049, 1.5185, 3.786528], [10.883851, 0.0, 1.131543], [4.749851, 1.5185, 1.131543], [0.018156, 0.0, 4.388178], [6.152156, 1.5185, 4.388178]]}, "structure_after_relaxing_A": {"symbols": ["O", "O", "O", "O", "O", "O", "O", "O", "O", "O", "O", "O", "Al", "Al", "Al", "Ga", "Ga", "Ga", "Ga", "Ga"], "cell": [[12.268, 0.0, 0.0], [0.0, 3.037, 0.0], [-1.422758, 0.0, 5.517537]], "positions": [[1.827111, 0.0, 0.65846], [7.909241, 1.5185, 0.621422], [5.763336, 0.0, 1.426803], [11.94117, 1.5185, 1.457933], [9.470285, -0.0, 2.361862], [3.355297, 1.5185, 2.401401], [1.381353, 0.0, 3.117992], [7.437922, 1.5185, 3.079419], [5.045409, 0.0, 4.064052], [-1.005289, 1.5185, 4.090267], [9.006754, -0.0, 4.933738], [2.896588, 1.5185, 4.871229], [7.619466, 0.0, 1.720166], [1.533194, 1.5185, 1.756887], [3.201865, 0.0, 3.768977], [9.331863, 1.5185, 3.78028], [10.924872, -0.0, 1.17901], [4.751534, 1.5185, 1.137974], [0.000845, 0.0, 4.39074], [6.059601, 1.5185, 4.356755]]}}], "superlattice": {"thicknesses_A": {"β-Al₀.₇₅Ga₁.₂₅O₃": 13.8, "β-Ga₂O₃": 14.1}, "atoms_held": [1, 4, 7, 10, 13, 16, 19, 21, 23, 25, 26, 28, 31, 34, 37, 39, 41, 44, 46, 48, 51, 53, 54, 56, 58, 60, 63, 66, 69, 72, 75, 78, 80, 82, 85, 88, 91, 93, 95, 98], "structure_before_relaxing_A": {"symbols": ["O", "O", "O", "O", "O", "O", "O", "O", "O", "O", "O", "O", "O", "O", "O", "O", "O", "O", "O", "O", "O", "O", "O", "O", "O", "O", "O", "O", "O", "O", "Al", "Al", "Al", "Al", "Al", "Al", "Al", "Al", "Ga", "Ga", "Ga", "Ga", "Ga", "Ga", "Ga", "Ga", "Ga", "Ga", "Ga", "Ga", "O", "O", "O", "O", "O", "O", "O", "O", "O", "O", "O", "O", "O", "O", "O", "O", "O", "O", "O", "O", "O", "O", "O", "O", "O", "O", "O", "O", "O", "O", "Ga", "Ga", "Ga", "Ga", "Ga", "Ga", "Ga", "Ga", "Ga", "Ga", "Ga", "Ga", "Ga", "Ga", "Ga", "Ga", "Ga", "Ga", "Ga", "Ga"], "cell": [[12.268, 0.0, 0.0], [0.0, 3.037, 0.0], [5.247638, 0.0, 27.891472]], "positions": [[1.827111, 0.0, 0.65846], [12.672353, 0.0, 6.175997], [11.249595, 0.0, 11.693534], [7.909241, 1.5185, 0.621422], [6.486483, 1.5185, 6.138959], [5.063725, 1.5185, 11.656496], [5.763336, 0.0, 1.426803], [4.340578, 0.0, 6.94434], [2.91782, 0.0, 12.461877], [11.94117, 1.5185, 1.457933], [10.518412, 1.5185, 6.97547], [9.095654, 1.5185, 12.493007], [9.470285, 0.0, 2.361862], [8.047527, 0.0, 7.879399], [6.624769, 0.0, 13.396936], [3.355297, 1.5185, 2.401401], [1.932539, 1.5185, 7.918938], [12.777781, 1.5185, 13.436475], [1.381353, 0.0, 3.117992], [12.226595, 0.0, 8.635529], [7.437922, 1.5185, 3.079419], [6.015164, 1.5185, 8.596956], [5.045409, 0.0, 4.064052], [3.622651, 0.0, 9.581589], [11.262711, 1.5185, 4.090267], [9.839953, 1.5185, 9.607804], [9.006754, 0.0, 4.933738], [7.583996, 0.0, 10.451275], [2.896588, 1.5185, 4.871229], [13.74183, 1.5185, 10.388766], [7.619466, 0.0, 1.720166], [6.196708, 0.0, 7.237703], [4.77395, 0.0, 12.75524], [1.533194, 1.5185, 1.756887], [12.378436, 1.5185, 7.274424], [10.955678, 1.5185, 12.791961], [3.201865, 0.0, 3.768977], [1.779107, 0.0, 9.286514], [9.331863, 1.5185, 3.78028], [7.909105, 1.5185, 9.297817], [10.924872, 0.0, 1.17901], [9.502114, 0.0, 6.696547], [8.079356, 0.0, 12.214084], [4.751534, 1.5185, 1.137974], [3.328776, 1.5185, 6.655511], [14.174018, 1.5185, 12.173048], [12.268845, 0.0, 4.39074], [10.846087, 0.0, 9.908277], [6.059601, 1.5185, 4.356755], [4.636843, 1.5185, 9.874292], [9.8813, 0.0, 17.228158], [8.495913, 0.0, 22.867211], [3.7473, 1.5185, 17.228158], [14.629913, 1.5185, 22.867211], [13.752856, 0.0, 18.058941], [12.367469, 0.0, 23.697992], [7.618856, 1.5185, 18.058941], [6.233469, 1.5185, 23.697992], [5.286788, 0.0, 19.074199], [16.169401, 0.0, 24.713251], [11.420788, 1.5185, 19.074199], [10.035401, 1.5185, 24.713251], [10.750036, 0.0, 14.152538], [9.364649, 0.0, 19.79159], [7.979262, 0.0, 25.430643], [4.616036, 1.5185, 14.152538], [15.498649, 1.5185, 19.79159], [14.113262, 1.5185, 25.430643], [14.551967, 0.0, 15.167797], [13.16658, 0.0, 20.806848], [11.781193, 0.0, 26.445901], [8.417967, 1.5185, 15.167797], [7.03258, 1.5185, 20.806848], [5.647193, 1.5185, 26.445901], [6.155524, 0.0, 15.998578], [4.770137, 0.0, 21.63763], [15.65275, 0.0, 27.276682], [12.289524, 1.5185, 15.998578], [10.904137, 1.5185, 21.63763], [9.51875, 1.5185, 27.276682], [15.664018, 0.0, 18.38683], [14.278631, 0.0, 24.025882], [9.530018, 1.5185, 18.38683], [8.144631, 1.5185, 24.025882], [12.640806, 0.0, 14.839907], [11.255419, 0.0, 20.47896], [9.870032, 0.0, 26.118012], [6.506806, 1.5185, 14.839907], [5.121419, 1.5185, 20.47896], [16.004032, 1.5185, 26.118012], [6.624405, 0.0, 17.771404], [5.239018, 0.0, 23.410456], [12.758405, 1.5185, 17.771404], [11.373018, 1.5185, 23.410456], [9.412419, 0.0, 15.455334], [8.027032, 0.0, 21.094386], [6.641645, 0.0, 26.733438], [3.278419, 1.5185, 15.455334], [14.161032, 1.5185, 21.094386], [12.775645, 1.5185, 26.733438]]}, "structure_after_relaxing_A": {"symbols": ["O", "O", "O", "O", "O", "O", "O", "O", "O", "O", "O", "O", "O", "O", "O", "O", "O", "O", "O", "O", "O", "O", "O", "O", "O", "O", "O", "O", "O", "O", "Al", "Al", "Al", "Al", "Al", "Al", "Al", "Al", "Ga", "Ga", "Ga", "Ga", "Ga", "Ga", "Ga", "Ga", "Ga", "Ga", "Ga", "Ga", "O", "O", "O", "O", "O", "O", "O", "O", "O", "O", "O", "O", "O", "O", "O", "O", "O", "O", "O", "O", "O", "O", "O", "O", "O", "O", "O", "O", "O", "O", "Ga", "Ga", "Ga", "Ga", "Ga", "Ga", "Ga", "Ga", "Ga", "Ga", "Ga", "Ga", "Ga", "Ga", "Ga", "Ga", "Ga", "Ga", "Ga", "Ga"], "cell": [[12.268, 0.0, 0.0], [0.0, 3.037, 0.0], [5.247638, 0.0, 27.891472]], "positions": [[1.809946, -0.0, 0.645988], [12.672353, 0.0, 6.175997], [11.238573, -0.0, 11.69457], [7.927403, 1.5185, 0.631648], [6.486483, 1.5185, 6.138959], [5.065575, 1.5185, 11.663733], [5.772518, 0.0, 1.421319], [4.340578, 0.0, 6.94434], [2.924368, 0.0, 12.484172], [11.929872, 1.5185, 1.44698], [10.518412, 1.5185, 6.97547], [9.080154, 1.5185, 12.496931], [9.474703, 0.0, 2.362589], [8.047527, 0.0, 7.879399], [6.631245, 0.0, 13.415667], [3.350701, 1.5185, 2.400796], [1.932539, 1.5185, 7.918938], [12.776794, 1.5185, 13.420206], [1.377564, -0.0, 3.112808], [12.226595, 0.0, 8.635529], [7.439182, 1.5185, 3.081954], [6.015164, 1.5185, 8.596956], [5.044302, -0.0, 4.059064], [3.622651, 0.0, 9.581589], [11.264165, 1.5185, 4.092546], [9.839953, 1.5185, 9.607804], [9.006754, 0.0, 4.933738], [7.579149, -0.0, 10.451479], [2.896588, 1.5185, 4.871229], [13.748267, 1.5185, 10.392424], [7.628926, 0.0, 1.725402], [6.196708, 0.0, 7.237703], [4.784067, 0.0, 12.768814], [1.523836, 1.5185, 1.744025], [12.378436, 1.5185, 7.274424], [10.938212, 1.5185, 12.793101], [3.196354, -0.0, 3.766462], [1.779107, 0.0, 9.286514], [9.337041, 1.5185, 3.779175], [7.909105, 1.5185, 9.297817], [10.915229, -0.0, 1.155978], [9.502114, 0.0, 6.696547], [8.070384, -0.0, 12.21631], [4.756631, 1.5185, 1.153888], [3.328776, 1.5185, 6.655511], [14.187131, 1.5185, 12.17538], [12.268845, 0.0, 4.39074], [10.845119, -0.0, 9.908488], [6.059601, 1.5185, 4.356755], [4.638831, 1.5185, 9.878069], [9.879934, -0.0, 17.224811], [8.495913, 0.0, 22.867211], [3.748384, 1.5185, 17.224266], [14.629913, 1.5185, 22.867211], [13.752856, 0.0, 18.058941], [12.369414, -0.0, 23.692714], [7.618856, 1.5185, 18.058941], [6.233823, 1.5185, 23.693599], [5.286788, 0.0, 19.074199], [16.170462, 0.0, 24.712982], [11.420788, 1.5185, 19.074199], [10.033429, 1.5185, 24.709899], [10.753305, -0.0, 14.140416], [9.364649, 0.0, 19.79159], [7.979564, 0.0, 25.43563], [4.613991, 1.5185, 14.126267], [15.498649, 1.5185, 19.79159], [14.117548, 1.5185, 25.43813], [14.550421, 0.0, 15.173199], [13.16658, 0.0, 20.806848], [11.781166, -0.0, 26.42743], [8.40863, 1.5185, 15.169476], [7.03258, 1.5185, 20.806848], [5.656084, 1.5185, 26.441225], [6.146986, -0.0, 15.997602], [4.770137, 0.0, 21.63763], [15.671384, 0.0, 27.28183], [12.288238, 1.5185, 15.998529], [10.904137, 1.5185, 21.63763], [9.517655, 1.5185, 27.276482], [15.664018, 0.0, 18.38683], [14.278788, 0.0, 24.029008], [9.530018, 1.5185, 18.38683], [8.142896, 1.5185, 24.028185], [12.640399, 0.0, 14.843428], [11.255419, 0.0, 20.47896], [9.871468, -0.0, 26.114447], [6.491806, 1.5185, 14.840399], [5.121419, 1.5185, 20.47896], [16.013016, 1.5185, 26.117185], [6.623726, -0.0, 17.772062], [5.239018, 0.0, 23.410456], [12.759242, 1.5185, 17.772915], [11.373018, 1.5185, 23.410456], [9.416618, 0.0, 15.451147], [8.027032, 0.0, 21.094386], [6.648004, 0.0, 26.748966], [3.287244, 1.5185, 15.447934], [14.161032, 1.5185, 21.094386], [12.771862, 1.5185, 26.737312]]}}, "run_times": ["r²SCAN relaxation of a strained layer in the DFT code, 2 runs (20 atoms): 29 to 33 s each on 16 vCPUs (AMD EPYC, Intel Xeon).", "r²SCAN bands and permittivity of a strained layer in the DFT code, 2 runs (20 atoms): 94 to 203 s each on 16 vCPUs (Intel Xeon).", "r²SCAN, HSE06, dielectric-dependent hybrid and spin–orbit levels of a strained layer in the DFT code, 2 runs (20 atoms): 67 to 72 s each on 16 vCPUs (AMD EPYC).", "r²SCAN relaxation of the superlattice (100 atoms): 192 s on 16 vCPUs (Intel Xeon)."]}